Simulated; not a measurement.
{"formula": "CaV2O4", "space_group": "P2_1/c", "property": "pair of antisites", "of": {"defect": "Ca and V on each other's sites", "charge": 0}, "method": {"name": "r²SCAN+U (U = 1 eV on V) supercell, relaxed in a fixed cell", "program": "dft", "known_error": "It wasn't checked against measurement; in our tests larger cells changed it by up to 0.52 eV, and may change it by more where the two atoms aren't neighbours or leave their sites."}, "notes": ["Two nearby atoms of unlike elements, from among Ca and V, were exchanged in an antiferromagnetic supercell of 112 atoms that repeats every 10.9 Å, and all atoms were relaxed in the fixed cell.", "Only the neutral defect was calculated, though in a crystal with a gap a charged one may cost less.", "An element's sites are numbered in the order in which the structure lists them.", "The remaining notes are on the crystal's structure and ground state.", "In our tests on oxides, the gap in r²SCAN with a U missed measured ones by 0.5 eV on average, and was about as often too wide as too narrow.", "r²SCAN+U can choose the wrong magnetic order, or give one to a crystal that really has none.", "With a U, an order of the d orbitals can distort a crystal far more than it really does."], "caution": "Some of these results are doubtful; see the notes after them.", "values": {"energy_to_exchange_two_nearby_atoms_eV": 2.61}, "structure": {"cell": {"a": 3.022, "b": 10.664, "c": 9.205, "beta": 90.95}, "sites": [["Ca", "4e", 0.2388, 0.154, 0.2455], ["V", "4e", 0.2512, 0.1124, 0.5673], ["V", "4e", 0.2543, 0.6042, 0.5803], ["O", "4e", 0.223, 0.2185, 0.9788], ["O", "4e", 0.2495, 0.5722, 0.0807], ["O", "4e", 0.2604, 0.5254, 0.3821], ["O", "4e", 0.2699, 0.6632, 0.7897]], "relaxed_in": "r²SCAN+U (U = 1 eV on V)", "starting_structure": "a measured one from the Crystallography Open Database"}, "ground_state": {"method": "r²SCAN+U", "program": "dft", "energy_above_hull_meV_per_atom": 0, "magnetic_order": "antiferromagnetic"}, "notes_on_the_results": {"notes": ["The cheapest pair is Ca–V1 (3.00 Å), whose exchange takes 2.61 eV.", "The mean distance to the atoms that were nearest to each site goes from 2.44 to 2.36 Å with V on Ca's site (8 O, which end at 2.02 to 3.07 Å) and from 2.04 to 2.25 Å with Ca on V1's site (6 O, which end at 2.16 to 2.32 Å). Those atoms are each site's nearest before the swap, and needn't be so afterwards. The only distance that shortens by 0.4 Å or more, to under 3.6 Å, is O–V, from 2.54 to 2.02 Å.", "The exchanged atoms' moments: V +1.6 μB, against +1.5 on its own site. Each is counted in a sphere whose size follows the atom's shortest bond, so part of a change can come from that. The crystal's gap in r²SCAN+U is 1.22 eV, and the swap leaves no level deep in it, and no free electrons or holes. Its empty levels lie down to about 0.2 eV under the conduction band.", "With a U, electrons can settle in several states. Those beside the swap weren't fully searched, and no start moved an electron between atoms, so a lower state may have been missed.", "A learned potential (PET-OMat) gave DFT its first guesses, and found no other low minimum by pushing the atoms around this pair, leaving aside any in which it goes back. Also relaxed: Ca–V1 (2.98 Å) from a pushed guess, 0.17 eV higher; Ca–V2 (3.37 Å) from its first guess, 0.24 eV higher; Ca–V1 (2.98 Å) from its first guess, 0.31 eV higher; Ca–V2 (3.43 Å) from its first guess, 0.33 eV higher; Ca–V2 (3.37 Å) from a pushed guess, 0.37 eV higher; Ca–V2 (3.15 Å), 0.39 eV higher; Ca–V2 (3.43 Å) from a pushed guess, 0.43 eV higher; Ca–V2 (3.39 Å), 0.48 eV higher.", "The remaining notes are on the crystal's structure and ground state.", "The crystal's relaxation began in space group Pnma with 28 atoms in the primitive cell, and didn't keep that symmetry."]}, "run_times": {"this_property": ["The learned potential PET-OMat, relaxations of a supercell with an antisite pair (112 atoms, 6 defect positions): 62 s on 16 vCPUs (AMD EPYC).", "r²SCAN+U relaxation in a fixed cell, 12 runs (112 atoms, 4 k-points, spin-polarised): from 2.3 min (6 steps) to 16 min (40 steps) on 16 vCPUs (AMD EPYC), summing to 82 min.", "r²SCAN+U single point, 13 runs (spin-polarised): from 18 s (56 atoms, 8 k-points) to 3.2 min (112 atoms, 16 k-points) on 16 vCPUs (AMD EPYC), summing to 23 min.", "Together these used 28 vCPU-hours.", "Its runs, timed or not, include those on the perfect crystal."]}}